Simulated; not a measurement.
{"property": "hyperfine couplings of a paramagnetic defect, as ESR and ENDOR would see them", "host": "monoclinic HfO₂", "formula": "HfO2", "defect": "Al on a site of Hf next to an interstitial H", "symbol": "Al_Hf–H_i", "charge": 1, "spin_S": "1/2", "method": "Every coupling is calculated by DFT, and not measured, in the plane-wave PAW program VASP 6.6.1 (a patched build), with the tensors as in Szász, Hornos, Marsman and Gali (Phys. Rev. B 88, 075202). Each is under its method's name: the screened hybrid HSE06; DD-PBE0, an unscreened hybrid with a share of 1/ε∞ = 0.22 of exact exchange (with ε∞ from r²SCAN in our DFT code); the meta-GGA r²SCAN; or the GGA PBEsol. With less exact exchange a trapped carrier tends to spread further. The cell has 144 sites, on r²SCAN's lattice from our DFT code, with the Γ point alone, a cutoff of 400 eV and the PAW files Al_GW, H, Hf_sv and O. The starting structure and the spin came from an earlier search over sites, shapes and spins, in r²SCAN and HSE06 in our DFT code. HSE06 relaxed it at that spin, aiming at forces under 0.05 eV/Å. Each method was then made self-consistent at that one structure and spin, from HSE06's orbitals. The contact term includes VASP's perturbative term for the core's polarisation at O, which VASP finds with a GGA's potential in every method. It leaves out the frozen core's polarisation at Al and Hf. No quadrupole coupling is given for Hf, as the field gradient there depends too much on the PAW file or on spin–orbit coupling. The calculation is scalar-relativistic, with no spin–orbit coupling, and so has no g shift and no orbital term. It has no vibrations either. Nuclear spins, moments and abundances are from EasySpin's table, after Stone (IAEA INDC(NDS)-0658 and 0650).", "lab_check": "For nuclei other than transition-metal guests' own, the method passed its check against 73 measured couplings of 45 centres: HSE06's median error in a coupling's size was 7%, with 65 within 30%. DD-PBE0's was 7%, r²SCAN's 10% and PBEsol's 19%. HSE06's median error in 16 measured quadrupole couplings' sizes was 8%, and 58 of 71 centres had the point group of their source's model. Signs weren't checked, and many of the measured values were read from abstracts or from others' tables. Another 8 measured centres have no finished calculation.", "known_error": "In tests in HSE06 on a few centres, the largest coupling of the atom with the most spin changed by up to 7% in a cell twice as large (5 centres, in SiC, AlN, Si₃N₄ and HfO₂), by up to 3% with a higher cutoff and finer grids (9 centres), and by under 1% when relaxed further (10). In the first two of those tests, weaker couplings changed by up to 11% and 6%. All of those were at the Γ point. For five more centres in smaller cells of InGaZnO₄, In₂O₃ and ZnO, three of them at a mean-value point, the higher cutoff and finer grids changed none by over 4%. In narrower gaps the spin reaches further, and the errors are larger: for Se⁺ in Si, in PBEsol, 512 sites on a mesh changed the nearest Si's coupling by about 20%, and a weaker one by over a factor of two. Each PAW file was tested on a few small radicals or free ions, against all-electron X2C in PySCF in the same functional, with the coupling's operator by our own code. Each isotope below has VASP's error in a for the worst test with s-like spin, and for the worst with pure p or d spin, whose a comes from polarisation alone, where there was such a test. Those errors are percentages of the all-electron HSE06 value, and a positive one lies on the side away from zero. With p or d spin, much of r²SCAN's and PBEsol's difference from HSE06 in a is this error in the core's treatment, so b and the atoms' spins compare the functionals more fairly. The field gradients weren't tested in that way. Quadrupole couplings of B, Zn, Ga, Ge and In may be somewhat off. Searching 61 defects again, with three times the random moves, found a lower state at 7 of their 183 stable charges (4%).", "definitions": "Couplings are for H = S·A·I, with the state's whole spin S, and include the sign of the isotope's magnetic moment. The isotropic part a is the contact term. The axial part b is half of the dipolar principal value of largest size, so an axial tensor has a + 2b along its axis and a − b across it. At g = 2, 28.0 MHz splits a line by 1 mT. Vzz is the electric field gradient's principal value of largest size, and η is |Vxx − Vyy|/|Vzz|. In the methods other than HSE06, b and Vzz are from the principal values whose axes lie nearest to HSE06's. An atom's spin is the net spin, in electrons, of all the space that is nearer to it than to any other atom, so a vacancy's is shared among its neighbours. The parts by angular momentum are those within its PAW sphere, which misses much of a diffuse orbital and can take in some of a neighbour's. Places are in Å from the defect's middle. They and the axes are in the Cartesian frame of the primitive cell below. A small v is a vacancy.", "notes": ["The search met a lower state, at this charge or another, in which the host had rearranged further or another defect had formed. That state wasn't taken as a start.", "The quadrupole coupling of Al may be somewhat too small, through its PAW file."], "structure_in_HSE06": {"in_words": "One Al lies 0.43 Å from a 7-fold site of Hf, with 6 O at 1.87 to 2.18 Å and 1 H at 2.24 Å. One H lies between the sites, with 1 O at 0.97 Å. Those two atoms are 2.24 Å apart.", "atoms_as_element_x_y_z_spin": ["Al 0.80 -0.36 -0.69 0.00", "H -0.80 0.36 0.69 0.00", "O -0.31 1.15 0.41 0.01", "O -0.87 -1.20 -0.63 0.00", "O 1.83 -1.68 -1.57 0.00", "O 0.07 0.46 -2.24 0.00", "O 2.25 0.89 -1.17 0.02", "O 1.50 -1.26 0.94 0.11", "O -0.84 0.55 3.01 0.00", "O -3.16 0.92 1.31 0.00", "Hf -2.16 2.49 0.08 0.00", "Hf 0.34 2.07 2.36 -0.01", "O -1.36 -2.02 1.98 0.00", "O -2.75 1.00 -1.29 0.00", "Hf -2.58 -0.56 2.75 0.00", "O 2.10 1.07 1.50 0.75"]}, "spin_on_all_atoms_by_element": {"HSE06": {"Al": 0.0, "H": 0.0, "Hf": -0.03, "O": 1.03}, "DD-PBE0": {"Al": 0.0, "H": 0.0, "Hf": -0.03, "O": 1.03}, "r²SCAN": {"Al": 0.0, "H": 0.0, "Hf": -0.03, "O": 1.03}, "PBEsol": {"Al": 0.0, "H": 0.0, "Hf": -0.02, "O": 1.02}}, "isotopes": {"¹H": {"I": "1/2", "γ/2π_MHz/T": 42.577, "natural_abundance_percent": 99.9885, "tests_on_radicals": {"with s-like spin": {"all_electron_a_in_HSE06_MHz": 1440, "VASP's_error_percent": {"HSE06": 0, "r²SCAN": 1, "PBEsol": 0}}}}, "²⁷Al": {"I": "5/2", "γ/2π_MHz/T": 11.103, "Q_barn": 0.1466, "natural_abundance_percent": 100.0, "tests_on_radicals": {"with s-like spin": {"all_electron_a_in_HSE06_MHz": 640, "VASP's_error_percent": {"HSE06": -1, "r²SCAN": -5, "PBEsol": 0}}, "with pure p spin": {"all_electron_a_in_HSE06_MHz": -118, "VASP's_error_percent": {"HSE06": 4, "r²SCAN": 11, "PBEsol": -4}}, "VASP's_error_in_b_in_HSE06_percent": 0}}, "¹⁷O": {"I": "5/2", "γ/2π_MHz/T": -5.774, "Q_barn": -0.0256, "natural_abundance_percent": 0.038, "tests_on_radicals": {"with s-like spin": {"all_electron_a_in_HSE06_MHz": -275, "VASP's_error_percent": {"HSE06": 3, "r²SCAN": 15, "PBEsol": 6}}, "with pure p spin": {"all_electron_a_in_HSE06_MHz": -58.8, "VASP's_error_percent": {"HSE06": 5, "r²SCAN": 69, "PBEsol": 19}}, "VASP's_error_in_b_in_HSE06_percent": 2}}, "¹⁷⁷Hf": {"I": "7/2", "γ/2π_MHz/T": 1.728, "Q_barn": 3.37, "natural_abundance_percent": 18.6, "tests_on_radicals": {"with pure d spin": "none", "with s-like spin": {"all_electron_a_in_HSE06_MHz": 511, "VASP's_error_percent": {"HSE06": 10, "r²SCAN": 10, "PBEsol": 12}}, "VASP's_error_in_b_in_HSE06_percent": -7}}}, "about_the_shells": "No symmetry was imposed on the runs. The approximate point group has those of the crystal's operations that keep the nearby atoms within 0.07 Å (0.2 Å in a flexible network, if its bonds match), and the main spins and their couplings within 15%, in HSE06 or on a mesh if one was run. Spins and tensors are averaged over it, since the supercell and its k-point often have less symmetry than the defect. Where they split like nuclei by more than that, the group found is too low. A shell is the nuclei of one element that lie about as far from the defect's middle and whose principal values match within about 5% of the largest, by symmetry or by chance. Its values are their mean, and its place, neighbours and axis are those of one of them. Only the defect's own atoms, those with the most spin and the most strongly coupled are given, and none that lies nearly as close to the defect's image in the next cell. The values are for one frozen structure, whose spin can be gathered on fewer atoms than ESR finds. A real centre that hops or tunnels between like distortions shows their average, and one on another of the host's sites may differ.", "approximate_point_group": "C1", "shells": [{"nucleus": "¹H", "count": 1, "role": "the defect's own", "place_Å": "-0.80 0.36 0.69", "from_the_nearest_atom_with_the_most_spin_Å": 3.09, "neighbours": "1 O at 0.97 Å", "spin_on_each_atom": {"HSE06": 0.0, "DD-PBE0": 0.0, "r²SCAN": 0.001, "PBEsol": 0.001}, "isotropic_a_MHz": {"HSE06": -0.62, "DD-PBE0": -0.57, "r²SCAN": -0.76, "PBEsol": -0.59}, "axial_b_MHz": {"HSE06": 2.14, "DD-PBE0": 2.09, "r²SCAN": 1.91, "PBEsol": 1.59}, "principal_values_in_HSE06_MHz": [-3.99, 3.66, -1.52], "axis_of_b_in_HSE06": "0.95 0.26 0.17"}, {"nucleus": "²⁷Al", "count": 1, "role": "the defect's own", "place_Å": "0.80 -0.36 -0.69", "from_the_nearest_atom_with_the_most_spin_Å": 2.93, "neighbours": "6 O at 1.87 to 2.18 Å", "spin_on_each_atom": {"HSE06": -0.003, "DD-PBE0": -0.003, "r²SCAN": -0.003, "PBEsol": -0.002}, "spin_in_its_sphere_in_HSE06": {"p": -0.001, "d": -0.001}, "isotropic_a_MHz": {"HSE06": -1.84, "DD-PBE0": -1.52, "r²SCAN": -1.12, "PBEsol": -0.05}, "axial_b_MHz": {"HSE06": 0.52, "DD-PBE0": 0.52, "r²SCAN": 0.49, "PBEsol": 0.41}, "principal_values_in_HSE06_MHz": [-2.5, -2.22, -0.79], "axis_of_b_in_HSE06": "0.47 0.45 0.76", "quadrupole_coupling_eQVzz/h_MHz": {"HSE06": 6.97, "DD-PBE0": 6.94, "r²SCAN": 6.62, "PBEsol": 6.66}, "η_in_HSE06": 0.22}, {"nucleus": "¹⁷O", "count": 1, "role": "the one with the most spin in HSE06", "place_Å": "2.10 1.07 1.50", "neighbours": "3 Hf at 2.13 to 2.20 Å", "spin_on_each_atom": {"HSE06": 0.751, "DD-PBE0": 0.734, "r²SCAN": 0.66, "PBEsol": 0.525}, "spin_in_its_sphere_in_HSE06": {"s": 0.012, "p": 0.625}, "isotropic_a_MHz": {"HSE06": -52.0, "DD-PBE0": -48.6, "r²SCAN": -87.2, "PBEsol": -25.3}, "core's_part_of_a_in_HSE06_MHz": 99.9, "axial_b_MHz": {"HSE06": -117, "DD-PBE0": -114, "r²SCAN": -104, "PBEsol": -80.7}, "principal_values_in_HSE06_MHz": [-285, 65.1, 64.4], "axis_of_b_in_HSE06": "0.46 0.61 0.65", "quadrupole_coupling_eQVzz/h_MHz": {"HSE06": -12.3, "DD-PBE0": -12.0, "r²SCAN": -10.4, "PBEsol": -7.39}, "η_in_HSE06": 0.03}, {"nucleus": "¹⁷O", "count": 1, "place_Å": "1.50 -1.26 0.94", "from_the_nearest_atom_with_the_most_spin_Å": 2.47, "neighbours": "1 Al at 1.99 Å and 3 Hf at 2.21 to 2.61 Å", "spin_on_each_atom": {"HSE06": 0.114, "DD-PBE0": 0.119, "r²SCAN": 0.132, "PBEsol": 0.139}, "spin_in_its_sphere_in_HSE06": {"s": 0.004, "p": 0.1}, "isotropic_a_MHz": {"HSE06": -21.4, "DD-PBE0": -20.3, "r²SCAN": -25.8, "PBEsol": -14.1}, "core's_part_of_a_in_HSE06_MHz": 16.2, "axial_b_MHz": {"HSE06": -19.2, "DD-PBE0": -19.9, "r²SCAN": -21.5, "PBEsol": -21.3}, "principal_values_in_HSE06_MHz": [-59.8, -2.19, -2.15], "axis_of_b_in_HSE06": "0.25 0.94 0.24", "quadrupole_coupling_eQVzz/h_MHz": {"HSE06": -2.26, "DD-PBE0": -2.31, "r²SCAN": -2.3, "PBEsol": -2.15}, "η_in_HSE06": 0.86}, {"nucleus": "¹⁷O", "count": 1, "place_Å": "3.70 3.08 1.99", "from_the_nearest_atom_with_the_most_spin_Å": 2.61, "neighbours": "3 Hf at 2.05 to 2.15 Å", "spin_on_each_atom": {"HSE06": 0.081, "DD-PBE0": 0.086, "r²SCAN": 0.104, "PBEsol": 0.122}, "spin_in_its_sphere_in_HSE06": {"s": 0.002, "p": 0.072}, "isotropic_a_MHz": {"HSE06": -12.7, "DD-PBE0": -12.0, "r²SCAN": -17.4, "PBEsol": -9.16}, "core's_part_of_a_in_HSE06_MHz": 11.8, "axial_b_MHz": {"HSE06": -14.0, "DD-PBE0": -14.7, "r²SCAN": -17.3, "PBEsol": -18.9}, "principal_values_in_HSE06_MHz": [-40.8, 1.47, 1.12], "axis_of_b_in_HSE06": "0.65 0.76 -0.01", "quadrupole_coupling_eQVzz/h_MHz": {"HSE06": -0.75, "DD-PBE0": -0.82, "r²SCAN": -1.11, "PBEsol": -1.38}, "η_in_HSE06": 0.94}, {"nucleus": "¹⁷⁷Hf", "count": 1, "place_Å": "2.59 -0.59 2.74", "from_the_nearest_atom_with_the_most_spin_Å": 2.13, "neighbours": "7 O at 2.01 to 2.29 Å", "spin_on_each_atom": {"HSE06": -0.014, "DD-PBE0": -0.013, "r²SCAN": -0.013, "PBEsol": -0.009}, "spin_in_its_sphere_in_HSE06": {"s": -0.001, "p": -0.001, "d": -0.013}, "isotropic_a_MHz": {"HSE06": -21.3, "DD-PBE0": -20.8, "r²SCAN": -20.0, "PBEsol": -15.7}, "axial_b_MHz": {"HSE06": -0.73, "DD-PBE0": -0.71, "r²SCAN": -0.73, "PBEsol": -0.71}, "principal_values_in_HSE06_MHz": [-22.7, -21.2, -19.9]}, {"nucleus": "¹⁷⁷Hf", "count": 1, "place_Å": "3.01 2.46 0.06", "from_the_nearest_atom_with_the_most_spin_Å": 2.2, "neighbours": "7 O at 2.03 to 2.20 Å", "spin_on_each_atom": {"HSE06": -0.011, "DD-PBE0": -0.011, "r²SCAN": -0.011, "PBEsol": -0.008}, "spin_in_its_sphere_in_HSE06": {"p": -0.001, "d": -0.01}, "isotropic_a_MHz": {"HSE06": -15.6, "DD-PBE0": -15.2, "r²SCAN": -15.3, "PBEsol": -12.6}, "axial_b_MHz": {"HSE06": -0.62, "DD-PBE0": -0.6, "r²SCAN": -0.66, "PBEsol": -0.56}, "principal_values_in_HSE06_MHz": [-16.8, -15.5, -14.3]}, {"nucleus": "¹⁷⁷Hf", "count": 1, "place_Å": "0.34 2.07 2.36", "from_the_nearest_atom_with_the_most_spin_Å": 2.2, "neighbours": "7 O at 2.02 to 2.25 Å", "spin_on_each_atom": {"HSE06": -0.007, "DD-PBE0": -0.007, "r²SCAN": -0.007, "PBEsol": -0.005}, "spin_in_its_sphere_in_HSE06": {"d": -0.007}, "isotropic_a_MHz": {"HSE06": -13.4, "DD-PBE0": -13.0, "r²SCAN": -13.0, "PBEsol": -10.3}, "axial_b_MHz": {"HSE06": 0.7, "DD-PBE0": 0.7, "r²SCAN": 0.7, "PBEsol": 0.63}, "principal_values_in_HSE06_MHz": [-14.7, -13.6, -12.0], "axis_of_b_in_HSE06": "0.69 0.64 -0.35"}], "agreement_between_methods": {"about": "Each is against HSE06. The overlap is 1 − Σ|s − s′|/Σ(|s| + |s′|) over all atoms, and is 1 where their spins are the same. The counts and the mean are over the shells above that have a principal value of 5 MHz or more in HSE06, and the mean is of the changes' sizes, in the principal value whose axis lies nearest to that of HSE06's largest. DD-PBE0 has nearly HSE06's share of exact exchange in this host, so their agreement is little test.", "DD-PBE0": {"overlap_of_the_atoms'_spins": 0.98, "shells_with_the_same_sign_of_a": "6 of 6", "same_strongest_shell": true, "mean_change_in_the_largest_principal_value_percent": 2}, "r²SCAN": {"overlap_of_the_atoms'_spins": 0.91, "shells_with_the_same_sign_of_a": "6 of 6", "same_strongest_shell": true, "mean_change_in_the_largest_principal_value_percent": 9}, "PBEsol": {"overlap_of_the_atoms'_spins": 0.79, "shells_with_the_same_sign_of_a": "6 of 6", "same_strongest_shell": true, "mean_change_in_the_largest_principal_value_percent": 20}}, "host_crystal": {"space_group": "P2_1/c", "primitive_cell_Å": ["5.1136 0.0000 -0.0068", "0.0000 5.1816 0.0000", "-0.8647 0.0000 5.2237"], "supercell_matrix": [[-1, 2, -1], [1, 2, 1], [2, -1, -1]], "nearest_image_Å": 12.4}, "run_times": ["a rough start in PBEsol or PBEsol+U, an HSE06 relaxation, and the couplings in HSE06 and then in the three other methods, in VASP (145 atoms): 7,654 s on 16 vCPUs (Intel Xeon)."]}